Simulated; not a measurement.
{"formula": "Cu3Mg3(AsO4)4", "space_group": "P2_1/c", "property": "electric field gradients and quadrupole couplings", "method": {"name": "r²SCAN+U (U = 3 eV on Cu)", "program": "dft", "known_error": "In our tests on 74 crystals, none a known magnet or with a U, 83 quadrupole couplings lay typically 10% from the measured ones, but small ones can be far off, and in four salts with nearly degenerate d orbitals Fe's Mössbauer splittings were mostly 1.6 to 3 times too large."}, "notes": ["The gradients are for atoms at rest. Vzz is the tensor's principal value of largest size. A coupling is the size of eQVzz/h, for the isotope's tabulated quadrupole moment Q (Stone, IAEA, INDC(NDS)-0833, 2021). A site's number counts its element's sites in the structure's order.", "The gradients are those of the magnetic state, whose order, uneven filling of the orbitals or slight distortion can give a site a gradient or an asymmetry that the structure's symmetry forbids. Where it makes a site's atoms differ, the largest is given. An NQR line leaves out the hyperfine field of that order, which would split it.", "The remaining notes are on the crystal's structure and ground state.", "In our tests on ten oxides and oxychlorides of divalent Cu, the gap in r²SCAN with a U missed measured ones by 0.4 eV on average, and was from 1.0 too narrow to 0.4 too wide.", "r²SCAN+U can choose the wrong magnetic order, or give one to a crystal that really has none."], "caution": "Some of these results are doubtful; see the notes after them.", "values": {"sites": {"Cu1": {"Vzz_1e21_V_per_m2": -10.6, "asymmetry": 0.17, "Vzz_axis": "at 89° to its shortest bond (to O)", "isotope": "63Cu", "quadrupole_coupling_size_MHz": 56.2, "highest_NQR_line_MHz": 28.2}, "Cu2": {"Vzz_1e21_V_per_m2": 22.3, "asymmetry": 0.23, "Vzz_axis": "towards a neighbouring O", "isotope": "63Cu", "quadrupole_coupling_size_MHz": 119, "highest_NQR_line_MHz": 59.8}, "Mg1": {"Vzz_1e21_V_per_m2": -2.03, "asymmetry": 0.72, "isotope": "25Mg", "quadrupole_coupling_size_MHz": 9.79, "highest_NQR_line_MHz": 2.71}, "Mg2": {"Vzz_1e21_V_per_m2": -2.27, "asymmetry": 0.69, "isotope": "25Mg", "quadrupole_coupling_size_MHz": 10.9, "highest_NQR_line_MHz": 3.04}, "As1": {"Vzz_1e21_V_per_m2": 8.5, "asymmetry": 0.85, "isotope": "75As", "quadrupole_coupling_size_MHz": 63.9, "highest_NQR_line_MHz": 35.6}, "As2": {"Vzz_1e21_V_per_m2": -7.7, "asymmetry": 0.78, "isotope": "75As", "quadrupole_coupling_size_MHz": 57.9, "highest_NQR_line_MHz": 31.7}, "O1": {"Vzz_1e21_V_per_m2": 12.8, "asymmetry": 0.5, "isotope": "17O", "quadrupole_coupling_size_MHz": 7.92, "highest_NQR_line_MHz": 2.27}, "O2": {"Vzz_1e21_V_per_m2": 10.2, "asymmetry": 0.68, "isotope": "17O", "quadrupole_coupling_size_MHz": 6.32, "highest_NQR_line_MHz": 1.76}, "O3": {"Vzz_1e21_V_per_m2": 14.1, "asymmetry": 0.16, "isotope": "17O", "quadrupole_coupling_size_MHz": 8.7, "highest_NQR_line_MHz": 2.6}, "O4": {"Vzz_1e21_V_per_m2": 13.7, "asymmetry": 0.39, "isotope": "17O", "quadrupole_coupling_size_MHz": 8.48, "highest_NQR_line_MHz": 2.48}, "O5": {"Vzz_1e21_V_per_m2": 11.7, "asymmetry": 0.57, "isotope": "17O", "quadrupole_coupling_size_MHz": 7.26, "highest_NQR_line_MHz": 2.06}, "O6": {"Vzz_1e21_V_per_m2": 11.5, "asymmetry": 0.58, "isotope": "17O", "quadrupole_coupling_size_MHz": 7.14, "highest_NQR_line_MHz": 2.03}, "O7": {"Vzz_1e21_V_per_m2": 13.9, "asymmetry": 0.2, "isotope": "17O", "quadrupole_coupling_size_MHz": 8.63, "highest_NQR_line_MHz": 2.57}, "O8": {"Vzz_1e21_V_per_m2": 13.0, "asymmetry": 0.22, "isotope": "17O", "quadrupole_coupling_size_MHz": 8.04, "highest_NQR_line_MHz": 2.39}}}, "structure": {"cell": {"a": 8.534, "b": 5.066, "c": 15.577, "beta": 112.08}, "sites": [["Cu", "2a", 0, 0, 0], ["Cu", "4e", 0.2981, 0.0019, 0.6232], ["Mg", "2d", 0.5, 0, 0.5], ["Mg", "4e", 0.1861, 0.5449, 0.7098], ["As", "4e", 0.0849, 0.4981, 0.8988], ["As", "4e", 0.4637, 0.5121, 0.3504], ["O", "4e", -0.0016, 0.1959, 0.1054], ["O", "4e", 0.0696, 0.7091, 0.0893], ["O", "4e", 0.1027, 0.0898, 0.3015], ["O", "4e", 0.2577, 0.0678, 0.4938], ["O", "4e", 0.3121, 0.5955, 0.2447], ["O", "4e", 0.346, 0.108, 0.1533], ["O", "4e", 0.4073, 0.6804, 0.4247], ["O", "4e", 0.4773, 0.1831, 0.3694]], "relaxed_in": "r²SCAN+U (U = 3 eV on Cu)", "starting_structure": "a calculated one from the Materials Project"}, "ground_state": {"method": "r²SCAN+U", "program": "dft", "energy_above_hull_meV_per_atom": 11, "magnetic_order": "ferrimagnetic", "kind_of_order_is_decided_in_this_method": false}, "notes_on_the_results": {"notes": ["By Löwdin's projections, Cu1's d orbitals hold 9.26 electrons, and dxy + dx²−y² − (dxz + dyz)/2 − dz² is −0.65, with z along the axis of Vzz; Cu2's d orbitals hold 9.24 electrons, and dxy + dx²−y² − (dxz + dyz)/2 − dz² is +0.70, with z along the axis of Vzz. These counts move charge from anions to cations, so they compare only between sites with like neighbours, and to about 0.03 electron. A positive imbalance makes Vzz more positive, but uneven p orbitals, which aren't counted, often outweigh it.", "Where the asymmetry is near 1, Vzz's sign and axis say little.", "The remaining notes are on the crystal's structure and ground state.", "The magnetic order is undecided, since the lowest states are too close to rank with confidence.", "The gap depends on the order: in r²SCAN+U and on the same k-points, another state, with opposed spins and no net moment, has a gap that is 0.18 eV wider.", "The electrons with a U may settle in several states, and this is the lowest that a search found in this cell."]}, "run_times": {"this_property": ["r²SCAN+U single point with electric field gradients (52 atoms, 72 k-points, spin-polarised): 3.3 min on 16 vCPUs (Intel Xeon).", "r²SCAN+U single point (52 atoms, 72 k-points, spin-polarised): 1.9 min on 16 vCPUs (AMD EPYC).", "Together these used 84 vCPU-minutes."]}}